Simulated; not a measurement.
{"material": "NiAl(110) on YB₂(10−11) (aluminium diboride structure)", "family": "metal films on borides", "design": {"metal": "NiAl(110)", "substrate": "YB2(10-11)"}, "interface": "NiAl(110) on YB₂(10−11) (aluminium diboride structure)", "metal_structure": "caesium chloride", "model": "A clean film on a clean face, at 0 K. It is strained to a common cell with at least six of its atoms to a layer, and never to a smaller one or a multiple of that, even where the two lattices match, so it usually meets the face at many different sites. The work of adhesion is the work to part them, or twice the metal's surface energy if that is less. The contact angle follows from it by the Young–Dupré equation.", "method": "r²SCAN+rVV10 with PAW at 450 eV, in the DFT code. The learned potential PET-MAD searched for the face's reconstruction and the film's placing, and DFT relaxed the lowest that it found, with the ceramic's lower half held and the film's outer layers rigid. There is no dipole correction. Each material's crystal and surface energy, and an insulator's band edges, were calculated once beforehand, and aren't among this design's timed runs.", "check_against_measurements": {"summary": "The work of adhesion was compared with published wetting, mostly read at second hand (Samsonov 1973, Passerone 2006 and 2007, and others). Nearly all is of liquid drops, whose works were divided by 0.78, the median ratio of the liquids' measured tensions to the calculated surface energies. On 18 pairs, changes were 1.21 J/m² off, against 1.36 for predicting none. All 18 were calculated to wet fully, though 13 were measured at over 90°, perhaps on oxidised faces. Each value is then twice the metal's surface energy, whatever the substrate. With one disputed pair, Cu on TiB₂, the method is no better than predicting no change. The height is unchecked. Those pairs are all on TiB₂, ZrB₂ and HfB₂, so the other borides are unchecked, as are films of Sb, Bi and compounds.", "properties": {"work of adhesion": {"bar": "missed, with an error in a change of 1.21 J/m² where at most 0.45 was allowed, and 55% of signs right where 80% were needed", "least_change_taken_as_resolved": "1.3 J/m²"}}}, "warnings": ["The film is perfectly ordered, and none of its elements is let gather at a face. Its contact angle is only formal."], "work_of_adhesion_J_per_m2": 2.62, "work_to_part_J_per_m2": 2.62, "work_to_part_before_sides_relax_J_per_m2": 3.8, "work_to_part_by_PET_MAD_J_per_m2": 2.3, "contact_angle_degrees": 72, "metal_surface_energy_J_per_m2": 2.0, "ceramic_surface_energy_mean_of_both_faces_J_per_m2": 2.04, "first_layer_above_highest_ceramic_atom_angstrom": 1.81, "first_layer_to_nearest_ceramic_atom": {"Al–B": {"least_angstrom": 2.33, "mean_angstrom": 2.53}, "Al–Y": {"least_angstrom": 2.81, "mean_angstrom": 2.9}, "Ni–B": {"least_angstrom": 2.16, "mean_angstrom": 2.3}, "Ni–Y": {"least_angstrom": 2.7, "mean_angstrom": 2.8}}, "in_the_top_angstrom_of_a_cell_of_the_bare_face": "1 Y and 2 B", "area_angstrom2": 47.4, "film_principal_strains": [0.0283, -0.0014], "angle_as_laid_between_film_shortest_in_plane_bond_and_face_shortest_repeat_degrees": 0.0, "k_mesh": [5, 3, 1], "crystals": ["YB₂ is indexed in P6/mmm, with a = 3.294 Å, c = 3.857 Å, as DFT relaxed it. It started from the Crystallography Open Database's entry 1510853, which PET-MAD relaxed first.", "NiAl is indexed in Pm-3m, with a = 2.857 Å, as DFT relaxed it. It started from the Crystallography Open Database's entry 9008802, which PET-MAD relaxed first."], "structure_relaxed_by_PET_MAD": {"cell_angstrom": [[-4.003, 3.116, 0.0], [-7.212, -6.232, 0.0], [0.0, 0.0, 26.371]], "elements": ["B", "B", "B", "Y", "Y", "Y", "B", "B", "B", "B", "B", "B", "Y", "Y", "Y", "B", "B", "B", "B", "B", "B", "Y", "Y", "Y", "B", "B", "B", "B", "B", "B", "Y", "Y", "Y", "B", "B", "B", "Al", "Al", "Al", "Al", "Ni", "Ni", "Ni", "Ni", "Al", "Al", "Al", "Al", "Ni", "Ni", "Ni", "Ni", "Al", "Al", "Al", "Al", "Ni", "Ni", "Ni", "Ni", "Al", "Al", "Al", "Al", "Ni", "Ni", "Ni", "Ni"], "positions_angstrom": [[-5.499, -3.338, 5.525], [-10.572, -3.338, 5.525], [-4.429, -0.222, 5.525], [-6.968, -1.092, 5.5], [-8.038, -4.208, 5.5], [-1.896, -1.092, 5.5], [-9.513, -1.96, 6.014], [-3.371, 1.156, 6.014], [-4.441, -1.96, 6.014], [-8.348, -2.36, 7.512], [-2.205, 0.756, 7.512], [-3.275, -2.36, 7.512], [-5.883, -3.206, 7.958], [-10.956, -3.206, 7.958], [-4.813, -0.09, 7.958], [-7.332, -0.966, 8.277], [-8.402, -4.082, 8.277], [-2.26, -0.966, 8.277], [-6.278, -1.33, 9.829], [-7.328, -4.45, 9.851], [-5.194, 1.785, 9.824], [-8.806, -2.208, 10.263], [-2.655, 0.912, 10.217], [-3.735, -2.21, 10.19], [-6.285, -3.065, 10.609], [-0.125, 0.048, 10.616], [-5.22, 0.05, 10.581], [-5.228, -3.404, 12.136], [-10.246, -3.473, 12.208], [-4.14, -0.334, 12.061], [-6.65, -1.157, 12.482], [-7.68, -4.341, 12.485], [-1.572, -1.191, 12.44], [-9.252, -2.008, 12.986], [-3.131, 0.982, 12.878], [-4.176, -2.024, 12.778], [-9.536, 0.121, 14.574], [-8.549, -3.73, 15.095], [-11.227, -4.425, 14.885], [-6.87, 0.843, 14.811], [-4.447, -0.422, 14.17], [-7.78, -1.6, 14.909], [-10.489, -2.131, 14.898], [-13.225, -2.846, 14.819], [-6.211, -1.053, 16.745], [-9.088, -1.816, 16.916], [-11.9, -2.576, 16.882], [-14.711, -3.389, 16.76], [-8.236, 0.469, 16.807], [-10.977, -0.218, 16.86], [-9.957, -4.161, 16.925], [-12.727, -4.926, 16.842], [-9.68, 0.128, 18.851], [-8.481, -3.767, 18.851], [-11.284, -4.546, 18.851], [-6.876, 0.907, 18.851], [-4.875, -0.651, 18.851], [-7.678, -1.43, 18.851], [-10.482, -2.209, 18.851], [-13.286, -2.988, 18.851], [-6.276, -1.04, 20.871], [-9.08, -1.819, 20.871], [-11.884, -2.598, 20.871], [-14.688, -3.377, 20.871], [-8.278, 0.518, 20.871], [-11.082, -0.261, 20.871], [-9.882, -4.156, 20.871], [-12.686, -4.935, 20.871]]}, "structure_relaxed_by_DFT": {"cell_angstrom": [[-4.003, 3.116, 0.0], [-7.212, -6.232, 0.0], [0.0, 0.0, 26.371]], "elements": ["B", "B", "B", "Y", "Y", "Y", "B", "B", "B", "B", "B", "B", "Y", "Y", "Y", "B", "B", "B", "B", "B", "B", "Y", "Y", "Y", "B", "B", "B", "B", "B", "B", "Y", "Y", "Y", "B", "B", "B", "Al", "Al", "Al", "Al", "Ni", "Ni", "Ni", "Ni", "Al", "Al", "Al", "Al", "Ni", "Ni", "Ni", "Ni", "Al", "Al", "Al", "Al", "Ni", "Ni", "Ni", "Ni", "Al", "Al", "Al", "Al", "Ni", "Ni", "Ni", "Ni"], "positions_angstrom": [[-5.499, -3.338, 5.525], [-10.572, -3.338, 5.525], [-4.429, -0.222, 5.525], [-6.968, -1.092, 5.5], [-8.038, -4.208, 5.5], [-1.896, -1.092, 5.5], [-9.513, -1.96, 6.014], [-3.371, 1.156, 6.014], [-4.441, -1.96, 6.014], [-8.348, -2.36, 7.512], [-2.205, 0.756, 7.512], [-3.275, -2.36, 7.512], [-5.883, -3.206, 7.958], [-10.956, -3.206, 7.958], [-4.813, -0.09, 7.958], [-7.332, -0.966, 8.277], [-8.402, -4.082, 8.277], [-2.26, -0.966, 8.277], [-6.285, -1.324, 9.8], [-7.347, -4.435, 9.832], [-5.211, 1.786, 9.806], [-8.814, -2.194, 10.225], [-2.667, 0.921, 10.202], [-3.744, -2.202, 10.163], [-6.299, -3.052, 10.581], [-0.144, 0.059, 10.603], [-5.229, 0.057, 10.552], [-5.222, -3.399, 12.095], [-10.252, -3.452, 12.172], [-4.149, -0.334, 12.046], [-6.641, -1.156, 12.445], [-7.682, -4.323, 12.463], [-1.578, -1.194, 12.414], [-9.236, -1.999, 12.918], [-3.121, 0.985, 12.839], [-4.168, -2.016, 12.742], [-9.541, 0.11, 14.535], [-8.521, -3.779, 15.084], [-11.218, -4.442, 14.843], [-6.877, 0.817, 14.756], [-4.477, -0.423, 14.18], [-7.808, -1.648, 14.829], [-10.46, -2.182, 14.846], [-13.221, -2.864, 14.764], [-6.192, -1.066, 16.638], [-9.074, -1.832, 16.846], [-11.894, -2.598, 16.821], [-14.719, -3.406, 16.672], [-8.222, 0.436, 16.759], [-10.945, -0.232, 16.793], [-9.958, -4.176, 16.871], [-12.733, -4.932, 16.775], [-9.673, 0.125, 18.771], [-8.474, -3.77, 18.771], [-11.278, -4.549, 18.771], [-6.869, 0.904, 18.771], [-4.868, -0.654, 18.771], [-7.672, -1.433, 18.771], [-10.475, -2.212, 18.771], [-13.279, -2.991, 18.771], [-6.27, -1.043, 20.792], [-9.073, -1.822, 20.792], [-11.877, -2.601, 20.792], [-14.681, -3.38, 20.792], [-8.271, 0.514, 20.792], [-11.075, -0.264, 20.792], [-9.876, -4.159, 20.792], [-12.679, -4.938, 20.792]]}, "notes_on_the_results": {"warnings": ["The ceramic's highest atom, from which the height is taken, is one B that stands 0.31 Å higher than the top of the bare face. It needn't have risen alone."]}, "run_times": ["search of a film's placings with PET-MAD (68 atoms): 47 s on 16 vCPUs (AMD EPYC).", "r²SCAN+rVV10 relaxation of a slab, 5 runs (32 to 68 atoms): 36 to 166 s each on 16 vCPUs (AMD EPYC, Intel Xeon)."]}